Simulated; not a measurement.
{"series": "The size of Fe on a site of Co in metals", "what_changes": "the host", "about": "These values are gathered from the members' own records, and the series may have further members that aren't given here. A pair of members is compared in the methods that have both. The methods disagree on it if two put it in opposite orders, each by more than any stated margin, and it's otherwise too close to tell if one is within that margin. Signs are counted likewise. A percentage is null where the mean size is within the margin. Agreement between methods doesn't show that they're right.", "quantities": [{"quantity": "the relaxation volume, in Å³", "methods_and_checks": ["Plane-wave PAW DFT, from supercells' stresses, with each method on its own lattice. On about 4×4×4 k-points the main method (PBEsol, or RPBE in Fe, Co and Ni) missed 63 measured volumes of solutes and vacancies in elemental metals by just over 25% of their mean size on average, with every clear sign right, which narrowly fails a mark that was set beforehand. It was worst in iron and for both vacancies that were checked, whose contractions came out about twice the measured ones. No compound was checked. The series' departures from straight lines depend on the k-mesh, and are unsure."], "members": [{"member": "B20 CoSi", "PBEsol": 0.4, "r²SCAN": 1.5, "RPBE": 0.6}, {"member": "fluorite-type CoSi2", "PBEsol": 0.6, "r²SCAN": 0.7, "RPBE": 0.7}], "agreement": {"margin": 0.7, "all methods": {"on_each_member's_sign": {"agree": 0, "disagree": 0, "too_close_to_tell": 2}, "on_each_pair's_order": {"agree": 0, "disagree": 0, "too_close_to_tell": 1}}, "r²SCAN against PBEsol": {"on_each_member's_sign": {"agree": 0, "disagree": 0, "too_close_to_tell": 2}, "on_each_pair's_order": {"agree": 0, "disagree": 0, "too_close_to_tell": 1}, "mean_difference": 0.6, "mean_absolute_difference_as_percent_of_the_mean_size": null, "mean_absolute_difference_in_changes_between_members_as_percent_of_their_mean_size": null}, "RPBE against PBEsol": {"on_each_member's_sign": {"agree": 0, "disagree": 0, "too_close_to_tell": 2}, "on_each_pair's_order": {"agree": 0, "disagree": 0, "too_close_to_tell": 1}, "mean_difference": 0.15, "mean_absolute_difference_as_percent_of_the_mean_size": null, "mean_absolute_difference_in_changes_between_members_as_percent_of_their_mean_size": null}}}]}